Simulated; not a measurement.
{"formula": "Ca3AlAs3", "space_group": "Cmce", "property": "relaxed structure and formation energy", "method": {"name": "r²SCAN+rVV10", "program": "dft"}, "notes": ["A learned potential took the relaxation's first steps, and DFT finished it. No distortion of lower symmetry was looked for, except any that an order of spins or orbitals brings, so the crystal may be unstable against one.", "The hull is built from a list of measured and predicted phases of these elements, in the same method. Most of those were relaxed by a learned potential and then loosely by DFT, which in a few left the potential's cell as it was.", "A label such as Ca1 counts that element's sites, in the structure's order.", "The formation energy is relative to fcc Ca, fcc Al and grey As.", "The gap in r²SCAN+rVV10 is typically 20 to 30% too narrow, by our tests."], "structure": {"cell": {"a": 18.314, "b": 6.319, "c": 12.086}, "sites": [["Ca", "8f", 0, 0.1757, 0.1501], ["Ca", "16g", 0.1781, 0.1866, 0.8684], ["Al", "8d", 0.4138, 0, 0], ["As", "8f", 0, 0.2193, 0.3925], ["As", "16g", 0.1606, 0.2166, 0.6228]], "relaxed_in": "r²SCAN+rVV10", "before_relaxation": {"source": "a guess, made by putting other elements into another crystal's structure, and relaxing or resizing it with learned potentials", "space_group": "Cmce", "cell": {"a": 18.416, "b": 6.325, "c": 12.135}, "sites": [["Ca", "8f", 0, 0.1746, 0.1497], ["Ca", "16g", 0.1787, 0.1885, 0.8694], ["Al", "8d", 0.4141, 0, 0], ["As", "8f", 0, 0.2171, 0.3918], ["As", "16g", 0.1603, 0.2162, 0.6231]]}}, "values": {"formation_energy_eV_per_atom": -1.245, "energy_above_hull_meV_per_atom": 27, "cohesive_energy_eV_per_atom": 4.04, "band_gap_eV": 1.29, "gap_is_direct": true, "least_direct_gap_eV": 1.29, "density_g_per_cm3": 3.53, "volume_Å3_per_atom": 24.98, "magnetic_order": "none", "dimensions_of_bonding": 3, "is_polar": false, "nearest_neighbours_Å": {"Al–As": 2.44, "Ca–As": 2.93}, "neighbours": {"Ca1": "6 As at 2.93 to 3.47 Å and 2 Al at 3.16 Å [CaAs₆ octahedron, uneven bonds, angles 69 to 106°]", "Ca2": "6 As at 2.96 to 3.37 Å and 1 Al at 3.05 Å [CaAs₆ octahedron, uneven bonds, angles 74 to 100°]", "Al": "4 As (2 at 2.44 and 2 at 2.47 Å), 4 Ca (2 at 3.05 and 2 at 3.16 Å) and 1 Al at 3.16 Å [AlAs₄ tetrahedron, angles 101 to 112°]", "As1": "2 Al at 2.47 Å (79° apart) and 6 Ca at 2.93 to 3.47 Å", "As2": "1 Al at 2.44 Å and 6 Ca at 2.96 to 3.37 Å"}, "shortest_distances_of_other_pairs_Å": {"Ca–Ca": 3.89}, "lowest_mixture_of_other_formulas": [{"formula": "Ca11AlAs9", "space_group": "Iba2", "share_of_atoms": 0.529, "formation_energy_eV_per_atom": -1.362, "structure_is_by_analogy": true}, {"formula": "Ca3Al2As4", "space_group": "Pnnm", "share_of_atoms": 0.454, "formation_energy_eV_per_atom": -1.153, "structure_is_by_analogy": true}, {"formula": "Al", "share_of_atoms": 0.017}], "energy_above_that_mixture_meV_per_atom": -1}, "notes_on_the_results": {"notes": ["Through its 6 As, Ca1 shares faces with 2 Al, edges with 12 Ca, and corners with 6 Ca (Ca–As–Ca 161 to 173°) and 4 Al. Through its 6 As, Ca2 shares a face with 1 Al, edges with 12 Ca, and corners with 6 Ca (Ca–As–Ca 157 to 168°) and 4 Al. Through its 4 As, Al shares faces with 4 Ca, an edge with 1 Al, and corners with 12 Ca.", "The crystal lies 27 meV per atom above another structure of this formula, one from the Materials Project in space group Pnma. That structure has a formation energy of −1.272 eV per atom and 24.3 Å³ per atom, and is listed with 28 atoms in its primitive cell. On its own mesh of k-points, that structure's gap is 1.0 eV in r²SCAN+rVV10. The Materials Project or the COD lists a sample in that space group.", "The relaxed crystal is itself among the listed phases, one built by analogy with a form of Sr₃AlAs₃.", "No moments survive from a start with parallel spins.", "The band gap is direct, at Γ."], "on_the_method": {"known_error": "On compounds with a large volume per atom in our tests, it missed measured formation enthalpies by 0.06 eV per atom and volumes by 1.7% on average. Its competing phases and elements may have used any of our builds. Put on one zero, their energies agreed within 0.13 meV per atom in nine of ten, but about one magnetic run in fifty ended in another state."}}, "run_times": {"relaxation_and_ground_state": ["The learned potential PET-MAD, first guess at the structure, which DFT may not use (28 atoms): 10 s on 4 vCPUs (Intel Xeon).", "r²SCAN+rVV10 single point, 2 runs (28 atoms): 13 s (12 k-points, spin-polarised) and 18 s (60 k-points) on 16 vCPUs (AMD EPYC).", "r²SCAN+rVV10 relaxation (28 atoms, 12 k-points, 4 steps): 14 s on 16 vCPUs (AMD EPYC).", "r²SCAN+rVV10 single point with band energies, 2 runs (28 atoms, 16 k-points): 11 s (bands at 4 k-points) and 21 s (bands at 28 k-points) on 16 vCPUs (AMD EPYC).", "Together these used 21 vCPU-minutes."]}}